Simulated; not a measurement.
{"formula": "Ca4Al2Si2O11", "space_group": "C2", "property": "vacancy", "of": {"defect": "Si vacancy", "charge": 0}, "method": {"name": "r²SCAN supercell, relaxed in a fixed cell", "program": "dft", "known_error": "In 25 pure metals the vacancy's energy was 0.3 eV from the measured one on average and up to 1.1 eV off, and five vacancies other than O's in compounds with a gap were 0.2 to 1.1 eV too low; no alloy or metallic compound was checked, and of magnetic compounds only two oxides, whose O vacancies were 0.3 and 0.9 eV too high."}, "notes": ["It is in a supercell of 76 atoms that repeats every 10.4 Å.", "In the compound the chemical potential of Si is at most its element's, and wherever it is lower, the vacancy costs less by as much.", "Only the neutral defect was calculated, though in a crystal with a gap a charged one may cost less.", "The remaining notes are on the crystal's structure and ground state.", "The gap in r²SCAN is typically 20 to 30% too narrow, by our tests."], "caution": "Some of these results are doubtful; see the notes after them.", "values": {"formation_energy_with_its_atom_put_in_its_element_eV": 12.5, "the_same_with_no_atom_moved_eV": 15.49, "element_as": "Si (space group Fd-3m)", "change_of_net_moment_muB": 2.0}, "structure": {"cell": {"a": 9.146, "b": 5.206, "c": 9.125, "beta": 109.52}, "sites": [["Ca", "2a", 0, 0, 0], ["Ca", "2b", 0, 0.5685, 0.5], ["Ca", "4c", 0.2382, 0.5061, 0.2215], ["Al", "4c", 0.1277, 0.507, 0.8793], ["Si", "4c", 0.1095, 0.0157, 0.3389], ["O", "2a", 0, 0.5334, 0], ["O", "4c", 0.0163, 0.7931, 0.7535], ["O", "4c", 0.0203, 0.2893, 0.2812], ["O", "4c", 0.1662, 0.9541, 0.5193], ["O", "4c", 0.2249, 0.2251, 0.9906], ["O", "4c", 0.2483, 0.9957, 0.2622]], "relaxed_in": "r²SCAN", "starting_structure": "a calculated one from the Materials Cloud three-dimensional crystals database, as copied in the data set Massive Atomic Diversity"}, "ground_state": {"method": "r²SCAN", "program": "dft", "energy_above_hull_meV_per_atom": 34, "magnetic_order": "none"}, "notes_on_the_results": {"notes": ["Those differ slightly, which adds to the error of any difference between the runs, and can by itself fail a check.", "Relaxing moves the nearest atoms: 4 O by between 0.41 Å inwards and 0.25 Å outwards. That counts only the distance from the site, and the whole move is up to 1.49 Å. The distances that shorten by 0.4 Å or more, to under 3.6 Å, are 1 Ca–Ca from 3.58 to 3.03 Å, 1 O–O from 2.63 to 1.22 Å, 1 Ca–Ca from 4.09 to 3.48 Å, 1 Ca–O from 2.93 to 2.41 Å, 2 Ca–O from 3.52 to 2.45 Å, 2 Ca–O from 3.17 to 2.55 Å and 16 more, which may include new bonds. One further Ca atom moves by 0.7 Å.", "The crystal's gap in r²SCAN is 5.57 eV, and the vacancy leaves 2.0 empty states in it, about 0.9 eV above the valence band. Further empty levels lie down to about 0.2 eV under the conduction band, and its filled levels lie up to about 0.2 eV above the valence band.", "Many real oxides, nitrides and halides trap a hole on one or two anions beside a cation's vacancy, and a functional without exact exchange tends to spread it. So such a vacancy's empty levels may lie much deeper in the gap, and nothing here shows that it is a shallow acceptor.", "A learned potential (PET-OMat) gave DFT its first guess. It also pushed the atoms around this vacancy to look for other minima, and the lowest that it reached in that way led DFT to a higher form. Ten further starting structures for DFT had a new bond or two between the vacancy's anions, or one anion moved into the empty site. One of the second kind gave the lowest form. Also relaxed: the same site from a pushed guess, 0.03 eV higher (its largest move is O's 1.27 Å and its shortest new contact is O–O at 1.22 Å); the same site from a starting structure with an anion in the empty site, 0.21 eV higher (its largest move is O's 1.39 Å, its shortest new contact is O–O at 1.44 Å and its highest filled level lies about 0.7 eV above the valence band); the same site from a starting structure with bonded anions, 0.28 eV higher (its largest move is O's 1.26 Å, its shortest new contact is O–O at 1.39 Å and its highest filled level lies about 0.7 eV above the valence band); the same site from a starting structure with bonded anions, 0.35 eV higher; the same site from a starting structure with an anion in the empty site, 0.38 eV higher; the same site from a starting structure with bonded anions, 0.46 eV higher; the same site from a starting structure with bonded anions, 0.48 eV higher; the same site from a starting structure with bonded anions, 0.69 eV higher; the same site from a starting structure with bonded anions, 0.87 eV higher; the same site from the undistorted crystal, 1.60 eV higher."]}, "run_times": {"this_property": ["The learned potential PET-OMat, relaxations of a supercell with a vacancy (75 atoms, 1 defect position): 75 s on 16 vCPUs (Intel Xeon).", "r²SCAN relaxation in a fixed cell, 16 runs (9 k-points): from 19 s (75 atoms, 6 steps) to 2.6 min (75 atoms, spin-polarised, 12 steps) on 16 vCPUs, summing to 23 min.", "r²SCAN single point, 31 runs (75 atoms, spin-polarised): from 21 s to 2.3 min (both of those: 9 k-points) on 16 vCPUs, summing to 28 min.", "r²SCAN single point, 2 runs (19 atoms): 14 s (36 k-points) and 24 s (108 k-points) on 4 vCPUs (Intel Xeon 6975P-C).", "r²SCAN single point (75 atoms, 9 k-points, spin-polarised): 94 s on 16 vCPUs (Intel Xeon).", "Together these used 14 vCPU-hours.", "Its runs, timed or not, include those on the perfect crystal, but not any shared ones behind its element's energy."]}}